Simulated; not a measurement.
{"formula": "Ga23O27N5", "space_group": "P1", "property": "band gap", "method": {"name": "HSE06, without phonons or spin–orbit coupling, but for the values that name the coupling", "program": "dft", "known_error": "In our tests on 31 oxides and halides of Zn, Cd, Ga, In, Ge, Sn or Sb, HSE06's gap was nearly always narrower than the measured one, by 0.55 eV on average."}, "notes": ["Coordinates of k are in the reciprocal axes of the conventional cell."], "structure": {"cell": {"a": 5.839, "b": 5.844, "c": 19.328, "alpha": 81.85, "beta": 82.25, "gamma": 60.54}, "sites": [["Ga", "1a", 0, 0, 0], ["Ga", "1a", -0.0018, 0.4653, 0.0952], ["Ga", "1a", 0.0207, 0.4673, 0.5949], ["Ga", "1a", 0.0227, 0.9689, 0.5958], ["Ga", "1a", 0.1503, 0.1083, 0.7293], ["Ga", "1a", 0.2293, 0.1891, 0.445], ["Ga", "1a", 0.2593, 0.7222, 0.3456], ["Ga", "1a", 0.2604, 0.7155, 0.8485], ["Ga", "1a", 0.2692, 0.2385, 0.2572], ["Ga", "1a", 0.3805, 0.3048, 0.9654], ["Ga", "1a", 0.4899, 0.4445, 0.6968], ["Ga", "1a", 0.496, 0.4615, 0.0919], ["Ga", "1a", 0.4978, 0.9711, 0.0945], ["Ga", "1a", 0.5055, 0.9758, 0.597], ["Ga", "1a", 0.5192, 0.5084, 0.5071], ["Ga", "1a", 0.6283, 0.5954, 0.2251], ["Ga", "1a", 0.7354, 0.6796, 0.9376], ["Ga", "1a", 0.7533, 0.7159, 0.3429], ["Ga", "1a", 0.7587, 0.2227, 0.3461], ["Ga", "1a", 0.7598, 0.2131, 0.8466], ["Ga", "1a", 0.7837, 0.7469, 0.7548], ["Ga", "1a", 0.8919, 0.8405, 0.4742], ["Ga", "1a", 0.9719, 0.9363, 0.1892], ["O", "1a", 0.0603, 0.0178, 0.9047], ["O", "1a", 0.0597, 0.0239, 0.4084], ["O", "1a", 0.0611, 0.5563, 0.4058], ["O", "1a", 0.0905, 0.5324, 0.9136], ["O", "1a", 0.177, 0.6444, 0.0408], ["O", "1a", 0.1775, 0.1596, 0.0371], ["O", "1a", 0.302, 0.2826, 0.1547], ["O", "1a", 0.3171, 0.8058, 0.6611], ["O", "1a", 0.3219, 0.2774, 0.6625], ["O", "1a", 0.3357, 0.7665, 0.1555], ["O", "1a", 0.433, 0.8931, 0.7851], ["O", "1a", 0.4425, 0.4082, 0.2872], ["O", "1a", 0.4534, 0.4118, 0.7918], ["O", "1a", 0.5636, 0.5141, 0.9089], ["O", "1a", 0.5663, 0.5275, 0.4076], ["O", "1a", 0.583, 0.029, 0.9075], ["O", "1a", 0.5999, 0.0204, 0.4077], ["O", "1a", 0.6815, 0.6494, 0.0408], ["O", "1a", 0.6992, 0.6696, 0.5361], ["O", "1a", 0.7006, 0.1434, 0.537], ["O", "1a", 0.7992, 0.3005, 0.157], ["O", "1a", 0.8039, 0.7701, 0.1566], ["O", "1a", 0.8164, 0.7921, 0.6542], ["O", "1a", 0.848, 0.2752, 0.6586], ["O", "1a", 0.9337, 0.3931, 0.7836], ["O", "1a", 0.9391, 0.9038, 0.2881], ["O", "1a", 0.9578, 0.9129, 0.7849], ["N", "1a", 0.1641, 0.6742, 0.5386], ["N", "1a", 0.1979, 0.1568, 0.5427], ["N", "1a", 0.4472, 0.8796, 0.2871], ["N", "1a", 0.6424, 0.1693, 0.0359], ["N", "1a", 0.9123, 0.4132, 0.2873]], "relaxed_in": "r²SCAN", "starting_structure": "a calculated one from the Alexandria database"}, "values": {"band_gap_eV": 2.37, "gap_type": "direct", "valence_top_at": "Γ", "conduction_bottom_at": "Γ", "least_direct_gap_eV": 2.37, "band_gap_with_spin_orbit_eV": 2.37}, "ground_state": {"method": "r²SCAN", "program": "dft", "energy_above_hull_meV_per_atom": 68, "band_gap_eV": 1.46, "magnetic_order": "none"}, "notes_on_the_results": {"notes": ["The valence bands are as high at the zone-boundary point k = (0, 0, 0.5), to within 0.01 eV.", "Spin–orbit coupling doesn't change the gap in r²SCAN on this structure, and so is taken not to change HSE06's."]}, "run_times": {"this_property": ["HSE06 single point with band energies (55 atoms, 24 k-points, bands at 2 k-points): 3.4 min on 32 vCPUs (Intel Xeon).", "r²SCAN+SOC single point with band energies (55 atoms, 16 k-points, with a search for the band edges over many further k-points): 4.6 min on 16 vCPUs (AMD EPYC).", "Together these used 3.0 vCPU-hours.", "Of these, the runs added for a study of the band edges with spin–orbit coupling (methods run: r²SCAN+SOC) used 73 vCPU-minutes.", "A calculation may also rest on runs that weren't added for it."]}}